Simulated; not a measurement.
{"formula": "Ba2ScAsO6", "space_group": "Fm-3m", "property": "phonon spectrum", "method": {"name": "harmonic phonons by finite displacements in r²SCAN", "program": "The DFT code for the forces and phonopy 4.13 for the interpolation, with our own scripts for the force constants and sums", "known_error": "In our tests of r²SCAN on insulators without moments, the highest optical frequency at Γ, without any longitudinal shift, was typically 1.3% from the measured one (91 crystals) and the entropy at 298 K 1.2% (62), with nine in ten within about 6 and 4%, but one soft polar mode was 30% too low."}, "notes": ["The force constants are from frozen waves at 8 distinct wavevectors, on a superlattice that is at least 22 Å across.", "The LO–TO splitting is from Born charges and ε∞ found by perturbation theory with r²SCAN.", "The sums over the modes are given whether or not the crystal survives to each temperature, and leave out anharmonicity and thermal expansion.", "An instability between the calculated wavevectors could be missed, as could a weak one to a uniform strain.", "The Debye temperature is that of a Debye spectrum with the same mean frequency, and can lie far from the usual one, which rests on the sound waves.", "The dispersion's lines are in the reciprocal axes of the conventional cell, and run from Γ up to the wave that doubles the primitive cell. At ζ = 0 the longitudinal modes have their shift for that direction.", "The remaining notes are on the crystal's structure and ground state.", "The gap in r²SCAN is typically 20 to 30% too narrow, by our tests."], "structure": {"cell": {"a": 8.005}, "sites": [["Ba", "8c", 0.25, 0.25, 0.25], ["Sc", "4a", 0, 0, 0], ["As", "4b", 0.5, 0.5, 0.5], ["O", "24e", 0.2661, 0, 0]], "relaxed_in": "r²SCAN", "starting_structure": "a calculated one from the Open Quantum Materials Database"}, "values": {"has_imaginary_modes": false, "highest_frequency_cm-1": 716, "optical_frequencies_at_gamma_cm-1": [138, 138, 138, 176, 176, 176, 197, 197, 197, 249, 249, 249, 327, 327, 327, 384, 384, 384, 410, 410, 443, 443, 443, 536, 536, 536, 716], "frequencies_at_zone_boundary_cm-1": {"L": [107, 107, 109, 109, 117, 125, 204, 204, 233, 233, 233, 239, 259, 259, 292, 310, 357, 357, 381, 381, 412, 412, 442, 442, 489, 507, 528, 528, 687, 696], "X": [112, 112, 112, 112, 112, 159, 175, 175, 204, 223, 245, 255, 255, 285, 285, 332, 332, 360, 418, 419, 419, 423, 423, 488, 489, 528, 528, 540, 633, 692]}, "dispersion_cm-1": {"(ζ, 0, 0)": {"ζ = 0": [0, 0, 0, 138, 138, 138, 175, 175, 182, 197, 197, 197, 249, 249, 327, 327, 327, 350, 384, 384, 410, 410, 443, 443, 443, 503, 536, 536, 659, 716], "ζ = 1/2": [80, 80, 117, 126, 126, 126, 176, 176, 211, 214, 230, 230, 261, 261, 283, 334, 334, 344, 395, 395, 414, 435, 438, 438, 467, 523, 532, 532, 652, 708], "ζ = 1": [112, 112, 112, 112, 112, 159, 175, 175, 204, 223, 245, 255, 255, 285, 285, 332, 332, 360, 418, 419, 419, 423, 423, 488, 489, 528, 528, 540, 633, 692]}, "(ζ, ζ, 0)": {"ζ = 0": [0, 0, 0, 138, 138, 138, 175, 175, 182, 197, 197, 197, 249, 249, 327, 327, 327, 350, 384, 384, 410, 410, 443, 443, 443, 503, 536, 536, 659, 716], "ζ = 1/2": [87, 100, 112, 123, 126, 133, 186, 203, 218, 233, 235, 239, 257, 270, 290, 323, 345, 363, 374, 398, 409, 427, 434, 457, 484, 515, 529, 529, 671, 698], "ζ = 1": [112, 112, 112, 112, 112, 159, 175, 175, 204, 223, 245, 255, 255, 285, 285, 332, 332, 360, 418, 419, 419, 423, 423, 488, 489, 528, 528, 540, 633, 692]}, "(ζ, ζ, ζ)": {"ζ = 0": [0, 0, 0, 138, 138, 138, 175, 175, 182, 197, 197, 197, 249, 249, 327, 327, 327, 350, 384, 384, 410, 410, 443, 443, 443, 503, 536, 536, 659, 716], "ζ = 1/4": [65, 65, 112, 126, 130, 130, 185, 188, 188, 214, 218, 218, 255, 255, 320, 333, 344, 344, 379, 379, 415, 415, 441, 441, 462, 510, 533, 533, 668, 711], "ζ = 1/2": [107, 107, 109, 109, 117, 125, 204, 204, 233, 233, 233, 239, 259, 259, 292, 310, 357, 357, 381, 381, 412, 412, 442, 442, 489, 507, 528, 528, 687, 696]}}, "density_of_states": {"bin_width_cm-1": 40, "percent_of_modes": [0, 1, 11, 7, 5, 12, 11, 3, 9, 6, 11, 4, 6, 7, 0, 0, 3, 3]}, "mean_frequency_cm-1": 325, "mean_frequency_by_element_cm-1": {"Ba": 127, "Sc": 262, "As": 292, "O": 407}, "debye_temperature_of_the_mean_frequency_K": 624, "widest_gap_cm-1": 93, "branch_groups": [{"branches": 6, "range_cm-1": [0, 159], "kinetic_energy_percent": {"Ba": 89}}, {"branches": 12, "range_cm-1": [175, 364], "kinetic_energy_percent": {"O": 62, "Sc": 20, "As": 14}}, {"branches": 7, "range_cm-1": [371, 496], "kinetic_energy_percent": {"O": 81, "As": 14}}, {"branches": 3, "range_cm-1": [503, 540], "kinetic_energy_percent": {"O": 94}}, {"branches": 2, "range_cm-1": [633, 716], "kinetic_energy_percent": {"O": 95}}], "zero_point_energy_meV_per_atom": 60.5, "vibrational_free_energy_meV_per_atom": {"50 K": 60, "100 K": 59, "200 K": 50, "298 K": 33, "600 K": -57, "1000 K": -232}, "vibrational_entropy_J_per_K_mol_atoms": {"50 K": 1.1, "100 K": 4.6, "200 K": 13.0, "298 K": 20.3, "600 K": 35.7, "1000 K": 47.9}, "isochoric_heat_capacity_J_per_K_mol_atoms": {"50 K": 2.7, "100 K": 8.2, "200 K": 16.1, "298 K": 19.9, "600 K": 23.5, "1000 K": 24.4}, "isochoric_specific_heat_at_298_K_J_per_g_K": 0.406, "mean_on_site_force_constant_N_per_m": {"Ba": 150, "Sc": 205, "As": 446, "O": 175}, "rms_displacement_along_one_axis_at_298_K_Å": {"Ba": 0.065, "Sc": 0.064, "As": 0.05, "O": 0.073}, "rms_displacement_along_one_axis_at_0_K_Å": {"Ba": 0.033, "Sc": 0.041, "As": 0.031, "O": 0.055}}, "ground_state": {"method": "r²SCAN", "program": "dft", "energy_above_hull_meV_per_atom": 78, "magnetic_order": "none"}, "notes_on_the_results": {"notes": ["The optical frequencies at Γ are without the shift of the longitudinal modes, which takes none above the highest.", "The zone's boundary is listed only where a wave doubles the cell. The softest mode there has 89% of its kinetic energy on Ba, and moves the atoms mostly across the wavevector. Ba moves furthest."]}, "run_times": {"this_property": ["r²SCAN single point, 13 runs: from 6 s (10 atoms, 4×4×4 k-mesh) to 21 s (20 atoms, 32 k-points) on 4 vCPUs (Intel Xeon), summing to 3.5 min.", "r²SCAN single point, 25 runs (40 atoms, 16 k-points): 7 to 20 s each on 16 vCPUs, summing to 5.2 min.", "r²SCAN DFPT permittivity and Born charges with their ground state (10 atoms, 4×4×4 k-mesh, further k-points of its own for the field's response): 11 s on 4 vCPUs (Intel Xeon).", "phonopy, phonon spectrum and thermal properties from given force constants (10 atoms): 3 s on 4 vCPUs (AMD EPYC).", "phonopy, phonon density of states from given force constants (10 atoms): 4 s on 4 vCPUs (Intel Xeon).", "phonopy, phonon dispersion from given force constants (10 atoms): 3 s on 4 vCPUs (AMD EPYC).", "Together these used 98 vCPU-minutes."]}}